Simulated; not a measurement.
{"formula": "ScZrAl2", "space_group": "P4/mmm", "property": "relaxed structure and formation energy", "method": {"name": "r²SCAN", "program": "dft", "known_error": "On alloys and other crystals with few anions or none in our tests, it missed measured formation enthalpies by 0.05 eV per atom and volumes by 1.5% on average. Its competing phases and elements may have used any of our builds. Put on one zero, their energies agreed within 0.13 meV per atom in nine of ten, but about one magnetic run in fifty ended in another state."}, "notes": ["A learned potential took the relaxation's first steps, and DFT finished it. No distortion of lower symmetry was looked for, except any that an order of spins or orbitals brings, so the crystal may be unstable against one.", "The hull is built from a list of measured and predicted phases of these elements, in the same method. Most of those were relaxed by a learned potential and then loosely by DFT, which in a few left the potential's cell as it was.", "In our tests the cohesive energies of 22 transition metals missed by 0.4 eV per atom on average, and a compound carries its elements' errors in proportion.", "The states at the Fermi level are averaged over about 0.1 eV.", "The formation energy is relative to hcp Sc (ferromagnetic in r²SCAN, unlike the real metal; the moments lower that metal by about 40 meV per Sc atom), ω-Zr (lower in r²SCAN than its usual form) and fcc Al.", "Our list of phases has no other structure of this formula, so none was compared."], "caution": "Some of these results are doubtful; see the notes after them.", "values": {"formation_energy_eV_per_atom": -0.471, "energy_above_hull_meV_per_atom": 39, "cohesive_energy_eV_per_atom": 4.7, "band_gap_eV": 0.0, "states_at_fermi_level_per_eV_per_atom": 0.73, "unenhanced_sommerfeld_coefficient_mJ_per_K2_per_mol_of_atoms": 1.72, "density_g_per_cm3": 4.09, "volume_Å3_per_atom": 19.3, "magnetic_order": "antiferromagnetic", "kind_of_order_is_decided_in_this_method": false, "net_moment_μB_per_formula_unit": 0.0, "dimensions_of_bonding": 3, "is_polar": false, "nearest_neighbours_Å": {"Zr–Al": 2.99, "Sc–Al": 3.01}, "neighbours": {"Sc": "8 Al at 3.01 Å and 4 Sc at 3.04 Å [cuboctahedron]", "Zr": "8 Al at 2.99 Å and 4 Zr at 3.04 Å [cuboctahedron]", "Al": "4 Zr at 2.99 Å, 4 Sc at 3.01 Å and 4 Al at 3.04 Å [cuboctahedron]"}, "lowest_mixture_of_other_formulas": [{"formula": "ScAl", "space_group": "Pbam", "share_of_atoms": 0.5, "formation_energy_eV_per_atom": -0.479, "structure_is_from": "OQMD"}, {"formula": "Zr6Al7", "space_group": "R-3m", "share_of_atoms": 0.325, "formation_energy_eV_per_atom": -0.558, "structure_is_by_analogy": true}, {"formula": "Zr4Al3", "space_group": "P6/mmm", "share_of_atoms": 0.175, "formation_energy_eV_per_atom": -0.512, "structure_is_from": "the Materials Project"}], "energy_above_that_mixture_meV_per_atom": 39}, "structure": {"cell": {"a": 3.035, "c": 8.38}, "sites": [["Sc", "1a", 0, 0, 0], ["Zr", "1b", 0, 0, 0.5], ["Al", "2h", 0.5, 0.5, 0.2511]], "relaxed_in": "r²SCAN", "before_relaxation": {"source": "a calculated one from the Alexandria database", "space_group": "P4/mmm", "cell": {"a": 3.059, "c": 8.292}, "sites": [["Sc", "1a", 0, 0, 0], ["Zr", "1b", 0, 0, 0.5], ["Al", "2h", 0.5, 0.5, 0.251]]}}, "notes_on_the_results": {"notes": ["The relaxed crystal is itself among the listed phases, one from Alexandria.", "The magnetic order is undecided, since the lowest states are too close to rank with confidence. DFT often gives a metal weak moments that the real one lacks, so this one's may not be real."]}, "run_times": {"relaxation_and_ground_state": ["The learned potential PET-MAD, first guess at the structure, which DFT may not use (4 atoms): 10 s on 4 vCPUs (Intel Xeon).", "r²SCAN single point, 11 runs: from 5 s (4 atoms, 588 k-points, light settings) to 18 s (8 atoms, 400 k-points, spin-polarised, light settings) on 4 vCPUs (AMD EPYC), summing to 1.9 min.", "r²SCAN single point, 3 runs (spin-polarised): from 10 s (16 atoms, 200 k-points, light settings) to 14 s (8 atoms, 1,352 k-points) on 16 vCPUs (AMD EPYC), summing to 35 s.", "r²SCAN relaxation (4 atoms, 486 k-points, spin-polarised, 6 steps): 18 s on 4 vCPUs (AMD EPYC).", "r²SCAN relaxation (4 atoms, 2,704 k-points, spin-polarised, 5 steps): 15 s on 16 vCPUs (AMD EPYC).", "r²SCAN single point with band energies (8 atoms, 1,352 k-points, bands at 162 k-points, spin-polarised): 19 s on 16 vCPUs (AMD EPYC).", "Together these used 28 vCPU-minutes."]}}